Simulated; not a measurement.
{"formula": "CuAuGa2O4", "space_group": "P-6m2", "property": "band gap under pressure", "method": {"name": "r²SCAN, from cells of slightly less and more volume with the shape and atoms relaxed, at 0 K", "program": "dft", "known_error": "In our tests of r²SCAN on nine mostly stiff crystals without moments, the gap's dE/d ln V was on average 1.0 eV from the measured one and its dE/dP 7 meV per GPa, though a soft crystal's error per GPa can be many times that."}, "notes": ["The slopes leave out spin–orbit coupling, which can change them.", "The remaining notes are on the crystal's structure and ground state.", "r²SCAN binds monovalent Cu in oxides too weakly against divalent Cu and the metal, by about 0.1 eV for each Cu atom in our test against measurement. So it makes Cu₂O unstable against CuO and Cu, though the real one is stable.", "r²SCAN puts Cu's and Ag's filled d levels too high, so such a compound's gap is typically 0.8 to 1.5 eV too narrow, and can close."], "structure": {"cell": {"a": 2.986, "c": 11.879}, "sites": [["Cu", "1a", 0, 0, 0], ["Au", "1d", "1/3", "2/3", 0.5], ["Ga", "2i", "2/3", "1/3", 0.2402], ["O", "2g", 0, 0, 0.1556], ["O", "2h", "1/3", "2/3", 0.3236]], "relaxed_in": "r²SCAN", "starting_structure": "a calculated one from the Open Quantum Materials Database"}, "values": {"gap_slope_with_pressure_meV_per_GPa": 12.2, "gap_slope_with_log_volume_eV": -2.08, "least_direct_gap_slope_with_log_volume_eV": -5.56, "hydrostatic_bulk_modulus_GPa": 171}, "ground_state": {"method": "r²SCAN", "program": "dft", "energy_above_hull_meV_per_atom": 77, "band_gap_eV": 0.68, "band_gap_with_spin_orbit_eV": 0.59, "magnetic_order": "none"}, "notes_on_the_results": {"notes": ["With 2% less and more volume (steps of 0.02 in ln V), and the shape and atoms relaxed, the pressure changes by +3.56 and −3.26 GPa, which is a bulk modulus of 171 GPa. Each 1% of volume changes a by 0.42% and c by 0.16%.", "The r²SCAN gap changes by +41 meV when squeezed and by −42 meV when stretched, so dE/d ln V is −2.08 eV and dE/dP is 12.2 meV per GPa.", "The least direct gap changes by +111 meV when squeezed and by −111 meV when stretched, so its dE/d ln V is −5.56 eV and its dE/dP is 32.6 meV per GPa."]}, "run_times": {"this_property": ["r²SCAN relaxation in a fixed cell, 5 runs (8 atoms, 588 k-points): from 14 s (2 steps) to 27 s (4 steps) on 4 vCPUs (AMD EPYC), summing to 91 s.", "r²SCAN single point with band energies, 3 runs (8 atoms, bands at 47 k-points): from 10 s to 11 s (both of those: 363 k-points) on 4 vCPUs (AMD EPYC), summing to 31 s.", "Together these used 8.1 vCPU-minutes."]}}